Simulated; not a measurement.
{"material": "amorphous Si₂₀Te₈₀", "nominal_atomic_percent": {"Si": 20.0, "Te": 80.0}, "how_its_cells_were_made": "A learned potential (a NEP) cooled 6 melts of about 100 atoms (starting temperature 1200 K) at 0.7 K/ps, under 0.3 GPa, and another, PET-MAD, annealed them. VASP, in r²SCAN+rVV10 without spin, then relaxed each glass's atoms and volume at 0 K. The melts were cooled under a load, which was chosen to bring six trial glasses near their measured densities. So fast a quench leaves more disorder than a real glass has, and the composition may really crystallise or unmix.", "cell": "Number 1 of 6. One cell's values scatter about the glass's.", "atoms_in_the_cell": {"Si": 20, "Te": 80}, "structure": {"method": "A learned potential's quench, last relaxed in r²SCAN+rVV10 by our DFT code.", "cubic_cell_side_angstrom": 15.393, "positions_angstrom": {"Si": [[7.15, 14.32, 7.17], [9.93, 12.48, 7.03], [3.68, 10.33, 8.98], [6.53, 1.68, 2.14], [6.07, 1.15, 15.25], [5.95, 6.19, 6.23], [4.77, 4.47, 0.41], [14.41, 7.82, 5.05], [6.07, 14.23, 14.63], [4.05, 6.9, 8.64], [10.91, 2.88, 0.17], [3.9, 12.52, 1.66], [13.56, 0.64, 14.15], [10.53, 3.11, 8.36], [14.96, 4.39, 4.24], [11.99, 9.72, 5.49], [13.05, 7.4, 13.8], [11.76, 8.88, 12.55], [12.64, 1.26, 5.52], [13.06, 13.18, 4.85]], "Te": [[12.96, 9.68, 10.52], [10.37, 1.29, 6.61], [4.32, 9.49, 11.32], [7.29, 4.43, 10.02], [5.46, 3.87, 2.77], [14.49, 0.32, 7.07], [5.66, 15.22, 3.7], [0.7, 11.36, 3.1], [8.69, 10.22, 10.64], [11.16, 6.64, 15.36], [12.32, 13.9, 14.62], [14.02, 11.52, 14.6], [12.11, 11.28, 3.49], [15.24, 8.34, 14.45], [8.55, 13.49, 5.17], [3.24, 11.32, 14.97], [5.16, 0.61, 11.15], [9.83, 0.72, 14.93], [3.91, 13.55, 13.41], [7.71, 2.24, 13.67], [1.21, 2.56, 3.79], [12.87, 1.85, 12.04], [9.18, 2.22, 10.33], [1.05, 2.26, 6.56], [5.43, 3.34, 11.82], [6.73, 11.4, 12.2], [9.68, 4.05, 2.03], [6.41, 12.94, 1.42], [13.29, 2.26, 0.74], [4.82, 7.44, 4.37], [0.29, 5.93, 6.1], [11.94, 12.24, 10.79], [12.32, 15.18, 3.53], [0.91, 6.38, 11.97], [0.06, 8.44, 2.79], [5.36, 8.08, 14.74], [2.6, 12.54, 9.46], [4.09, 4.77, 7.29], [6.43, 7.73, 8.2], [9.47, 7.93, 11.96], [9.66, 5.45, 7.72], [4.78, 13.45, 6.91], [6.75, 9.39, 4.21], [2.87, 6.12, 0.51], [10.63, 4.53, 13.65], [3.86, 2.32, 14.8], [12.62, 3.62, 4.71], [11.36, 0.07, 10.6], [7.64, 9.51, 15.33], [8.8, 1.72, 3.18], [0.2, 13.33, 5.16], [3.42, 10.94, 3.57], [0.64, 0.4, 13.92], [11.93, 7.36, 4.62], [0.41, 14.12, 0.75], [6.94, 1.42, 7.54], [12.44, 5.89, 10.05], [0.83, 11.78, 11.54], [4.8, 1.53, 5.76], [8.07, 5.03, 5.47], [3.19, 0.96, 9.26], [2.25, 8.53, 7.94], [14.47, 5.7, 2.04], [8.64, 13.4, 9.01], [2.77, 14.77, 2.04], [0.82, 4.15, 0.49], [9.95, 9.94, 6.97], [5.64, 10.8, 7.41], [1.0, 4.65, 9.73], [12.42, 13.04, 7.3], [4.02, 6.71, 11.17], [8.06, 13.76, 13.14], [11.51, 10.35, 14.59], [0.98, 1.98, 10.55], [6.56, 5.56, 14.36], [14.36, 13.68, 10.87], [13.0, 3.6, 8.69], [13.74, 5.26, 12.52], [8.45, 8.36, 2.29], [14.21, 9.71, 6.69]]}}, "density": {"method": "The volume that VASP's r²SCAN+rVV10 gave after the learned potential's quench.", "known_error": "It was about 4% under the measured density in 32 chalcogenide glasses and films.", "g_per_cm3": 4.9}, "thermal_conductivity": {"method": "Calculated by the harmonic theory of Allen and Feldman, in r²SCAN+rVV10 without spin, by our plane-wave PAW DFT code. That relaxed the cell's atoms again at its volume, to 0.003 eV/Å, and found its force constants by perturbation theory, at 300 eV and Γ. They were interpolated to 4×4×4 wavevectors, with the long-ranged forces of the Born charges. A mode's diffusivity sums its couplings to the others by the heat flux, and we gave that sum's delta function a Gaussian's standard deviation of 0.28 meV, which is four spacings of the lower half of the modes. The modes have Bose–Einstein statistics, and the structure is frozen at every temperature. Anharmonicity, the long free paths of sound waves, any electrons' heat and a film's interfaces are left out.", "known_error": "It usually reads low, and it failed its check on changes. For about 35 chalcogenide glasses and films at room temperature, it gave a median of about 0.75 of the measured value, and 0.6 to 1.15 for eight in ten. Most bulk selenides read about 0.7, as did Ge₂Sb₂Te₅, the best-measured film, while one laboratory's films and two Te-rich glasses mostly read high. It followed the changes among bulk Ge–Ga–Se glasses, but among like tellurides it did worse than assuming none. Other temperatures are unchecked, and many such glasses soften or crystallise below 600 K.", "at_300_k_w_per_m_k": 0.114, "along_x_y_and_z_at_300_k_w_per_m_k": [0.116, 0.13, 0.0965], "by_temperature_w_per_m_k": {"100 K": 0.107, "150 K": 0.111, "200 K": 0.113, "250 K": 0.114, "300 K": 0.114, "400 K": 0.115, "500 K": 0.115, "600 K": 0.115}}, "dielectric_response": {"method": "Perturbation theory in r²SCAN+rVV10 by our DFT code, on one shifted k-point, with the ions' part from the harmonic modes at Γ. One soft mode can dominate that part in a cell.", "known_error": "These weren't checked against measurements, and defect levels in a quenched cell's gap can inflate them. In 99 chalcogenide cells the electronic constant was a median 6% above that of a method in VASP, and the static one 9%. In this cell, the program warned that the k-points may be too few for this response.", "electronic_dielectric_constant": 12.3, "static_dielectric_constant": 21.2, "mean_born_charges_e": {"Si": 1.92, "Te": -0.48}}, "run_times": ["r²SCAN+rVV10 relaxation, perturbation theory with a field and Allen–Feldman sums in our DFT code (100 atoms): 2,728 s on 16 vCPUs (AMD EPYC)."]}